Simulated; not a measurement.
{"formula": "BeTe", "space_group": "F-43m", "property": "lattice thermal conductivity", "of": {"temperature_K": 300}, "method": {"name": "the phonons' Boltzmann equation with three-phonon, four-phonon and isotope scattering, and wave-like tunnelling between branches, on forces from r²SCAN", "program": "The DFT code, phono3py 4.13 and FourPhonon 1.3, with our own scripts for the force constants", "known_error": "In our test of r²SCAN near 300 K on 44 crystals that are bonded in three dimensions, it lay typically 13% above single crystals' measured values and 50% above polycrystals', and one in ten was off by a factor of 2."}, "notes": ["The conductivity is a mean over directions, for the perfect lattice as it is at 0 K, whether or not that survives to this temperature.", "The force constants were fitted to the forces in 76 randomly displaced supercells, with Born charges found by perturbation theory with r²SCAN.", "The strongest bonds set the cubic forces' share, which says little of a loosely held atom.", "The carriers' medians are weighted by the heat that each mode carries, and that of the free path needn't be the product of the other two. These medians follow whichever modes still carry the heat, so more scattering can raise them.", "Branches are counted from the lowest at each wavevector.", "The phonons' mesh has 9,261 wavevectors, and a listed mode's share of the heat is that of all its equivalent wavevectors together. The modes nearest Γ also stand for the longer waves that the mesh misses, so their shares, and those of the lowest frequencies, depend on the mesh.", "The grains' walls are taken to scatter every phonon.", "Wavevectors q are in the reciprocal axes of the conventional cell.", "The values leave out spin–orbit coupling.", "The remaining notes are on the crystal's structure and ground state.", "The gap in r²SCAN is typically 20 to 30% too narrow, by our tests.", "With spin–orbit coupling a gap in r²SCAN is usually too narrow, so it needn't be nearer the real one than the gap without."], "values": {"conductivity_W_per_m_K": 78, "isotopically_pure_conductivity_W_per_m_K": 150, "conductivity_in_100_nm_grains_W_per_m_K": 27, "lattice_thermal_diffusivity_mm2_per_s": 51, "isochoric_heat_capacity_MJ_per_m3_K": 1.52, "heat_carriers": {"median_free_path_nm": 160, "median_speed_km_per_s": 2.4, "median_lifetime_ps": 64, "percent_of_heat_capacity_that_carries_half_the_heat": 8.4}, "frequency_below_which_heat_is_carried_cm-1": {"50%": 87, "90%": 125}, "percent_of_heat_by_frequency_cm-1": {"0 to 20": 6, "20 to 40": 14, "40 to 60": 9, "60 to 80": 14, "80 to 100": 22, "100 to 120": 22, "120 to 140": 11, "over 140": 3}, "percent_of_heat_by_branch": {"1": 31, "2": 39, "3": 29, "4": 0, "5": 0, "6": 1}, "modes_that_carry_the_most_heat": [{"branch": 3, "at": "q = (2/21, 0, 0)", "equivalent_wavevectors": 6, "frequency_cm-1": 25, "speed_km_per_s": 4.4, "lifetime_ps": 1200, "percent_of_heat": 3.0}, {"branch": 3, "at": "q = (1/21, 1/21, 1/21)", "equivalent_wavevectors": 8, "frequency_cm-1": 25, "speed_km_per_s": 5.0, "lifetime_ps": 420, "percent_of_heat": 2.0}, {"branch": 1, "at": "q = (2/21, 2/21, 0)", "equivalent_wavevectors": 12, "frequency_cm-1": 20, "speed_km_per_s": 2.4, "lifetime_ps": 1400, "percent_of_heat": 1.8}, {"branch": 1, "at": "q = (1/21, 1/21, 1/21)", "equivalent_wavevectors": 8, "frequency_cm-1": 13, "speed_km_per_s": 2.7, "lifetime_ps": 1100, "percent_of_heat": 1.4}, {"branch": 2, "at": "q = (1/21, 1/21, 1/21)", "equivalent_wavevectors": 8, "frequency_cm-1": 13, "speed_km_per_s": 2.7, "lifetime_ps": 1100, "percent_of_heat": 1.4}, {"branch": 1, "at": "q = (1/7, 1/21, 1/21)", "equivalent_wavevectors": 24, "frequency_cm-1": 26, "speed_km_per_s": 3.0, "lifetime_ps": 360, "percent_of_heat": 1.3}, {"branch": 1, "at": "q = (1/7, 1/7, 1/21)", "equivalent_wavevectors": 24, "frequency_cm-1": 30, "speed_km_per_s": 2.3, "lifetime_ps": 580, "percent_of_heat": 1.2}, {"branch": 2, "at": "q = (1/7, 1/21, 1/21)", "equivalent_wavevectors": 24, "frequency_cm-1": 28, "speed_km_per_s": 2.9, "lifetime_ps": 300, "percent_of_heat": 1.0}], "heat_capacity_weighted_anharmonic_linewidth_percent_of_frequency": 0.23, "cubic_forces_at_classical_thermal_displacements_percent_of_harmonic": 17, "four_phonon_percent_of_heat_carrying_phonons_scattering": 10, "tunnelling_percent_of_conductivity": 0}, "structure": {"cell": {"a": 5.658}, "sites": [["Be", "4a", 0, 0, 0], ["Te", "4c", 0.25, 0.25, 0.25]], "relaxed_in": "r²SCAN", "starting_structure": "a calculated one from the Materials Project"}, "ground_state": {"method": "r²SCAN", "program": "dft", "energy_above_hull_meV_per_atom": 0, "magnetic_order": "none"}, "notes_on_the_results": {"notes": ["The conductivity would be 14% higher without four-phonon scattering, and 11% lower in the relaxation-time approximation.", "Our own correction for the longest sound waves, which phono3py's mesh samples poorly, gives 5% of the conductivity.", "A separate calculation of its harmonic spectrum, by frozen waves, found no imaginary mode at its own wavevectors."]}, "run_times": {"this_property": ["Drawing of randomly displaced supercells: 1 s on 4 vCPUs (AMD EPYC).", "r²SCAN single point, 74 runs: from 7 s (18 atoms, 18 k-points) to 42 s (30 atoms, 2×2×2 k-mesh) on 4 vCPUs (AMD EPYC), summing to 21 min.", "r²SCAN single point, 6 runs: from 10 s (28 atoms, 18 k-points) to 25 s (30 atoms, 3×3×3 k-mesh) on 16 vCPUs, summing to 1.7 min.", "r²SCAN DFPT permittivity and Born charges with their ground state (2 atoms, 6×6×6 k-mesh, 6×6×6 k-mesh for the field's response in a reduced basis): 14 s on 4 vCPUs (Intel Xeon 6975P-C).", "phono3py and FourPhonon, phonon Boltzmann transport with three-phonon scattering and randomly sampled four-phonon processes, after a fit of force constants to given forces (2 atoms, 9,261 three-phonon q-points): 1.7 min on 16 vCPUs (AMD EPYC).", "Together these used 2.4 vCPU-hours."]}}